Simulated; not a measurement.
{"material": "amorphous SiO₂/largely crystalline HfO₂ with an oxide layer of 75% Ti and 25% Tb", "family": "dipole layers between amorphous silica and largely crystalline hafnia", "design": {"dopant": "Tb", "codopant": "Ti", "share": 75}, "added_cations_1e14_per_cm2": {"Tb": 1.81, "Ti": 5.44}, "method": "Learned potentials made this structure. NEP89 quenched the two films, and PET-MAD relaxed them, and then, with every mass set to 25 u, melted the middle of the stack at 5000 K, held it at 3200 K for 4.5 ps, cooled it to 1400 K in 9 ps and then to 100 K, and relaxed it. r²SCAN in our DFT code at 500 eV (PAW, Γ point, dipole correction) then relaxed it for up to 12 steps, towards 0.12 eV/Å. Atoms tagged 0 stayed where the potentials put them, and those tagged 2 moved as one body. The undoped stacks' and crystalline oxides' values were calculated beforehand in our DFT code, with the same PAW files. A threshold shift is the vacuum step of a blank, which is the same stack with a layer of HfO₂, less this stack's. The learned potential is poor for open 4f shells, so it melted Y in place of Tb, and only the DFT relaxation tells the two apart. There Tb is trivalent, with its 4f electrons held in the core, so their levels are left out of the gap.", "check_against_measurements": "This method missed its check: for six elements, differences between mean shifts were 0.32 V off, where 0.25 was allowed and predicting no change gives 0.44. That supports a large change's direction, and not its size. The other quantities are unchecked. No measured shift was compared for Tb. Measured with Ti alone, in other stacks: about +0.25 V for 1 nm of its oxide (Maeng et al., Applied Physics Letters 96, 082905, 2010).", "limits": "There is no silicon channel, gate metal or fixed charge, and the layer was put at the interface by hand. The potentials have no explicit long-range electrostatics. PET-MAD's energies favour large dipoles more than r²SCAN's do, so it probably exaggerates differences between layers. The slab's free faces can set its gap. The melt's height is fixed by an assumed volume for each oxide, which the added thickness mostly repeats.", "note": "This is one small glass. Its step scatters from glass to glass by 0.6 to 1.2 V, depending on the layer, so only the mean of many is a prediction. A state's shares are as our DFT code divides it among the atoms, and another division would give other shares.", "caution": "Some of these results are doubtful; see the notes after them.", "zero_of_the_shifts": "The blank only adds HfO₂ to HfO₂, which should shift nothing, yet its vacuum step lies 0.26 ± 0.05 V from that of the stack with no layer, for an unknown cause. So the zero of these shifts is unsure by about that much, and those from the blank were mostly more negative than the measured ones. This layer's mean shift is negative from the blank and positive from the stack with no layer, so the calculation doesn't show which way it moves a threshold.", "threshold_shift_of_all_cells_V": {"mean": -0.127, "standard_error": 0.06, "cells": 128, "mean_from_the_stack_with_no_layer": 0.138}, "r2SCAN": {"vacuum_step_hafnia_less_silica_eV": -2.035, "slab_gap_eV": 3.097, "highest_filled_state_shares": {"Si": 0.03, "O": 0.96, "Hf": 0.0, "Ti": 0.0, "Tb": 0.0}, "lowest_empty_state_shares": {"Si": 0.0, "O": 0.23, "Hf": 0.04, "Ti": 0.73, "Tb": 0.01}, "threshold_shift_V": 0.257, "largest_force_left_eV_per_angstrom": 0.146, "dopants": {"Tb": {"effective_coordination_number": 5.0, "oxygen_bond_angstrom": 2.249, "share_of_its_oxygens_on_Si": 0.27, "share_of_its_oxygens_on_Hf": 0.55}, "Ti": {"effective_coordination_number": 4.3, "oxygen_bond_angstrom": 1.86, "share_of_its_oxygens_on_Si": 0.31, "share_of_its_oxygens_on_Hf": 0.65}}, "Si_O_Si_bridges": 41, "oxygens_on_one_Si": 14, "O_O_bonds": 0}, "structure_from_the_learned_potentials": {"cell_angstrom": [10.5, 10.5, 29.0], "elements": "Si O O Si O O O O O O O O O O Si O O O O Si O Si O Si O O O Si O O Si O Si Si O O O O O Si O O Si Si Si Si Si O O O O O O Si Si O O O Si Si Si Si O O O O O O Si Si O O O O O Hf O O Hf Hf O O O Hf Hf O Hf O Hf O O Hf O O O O O O O O O O Hf Hf O Hf O Hf Hf Hf O O Hf O O O O O O O O Hf O O O O O O Hf O O Hf O Hf Hf O Hf O Hf Hf Hf O O O Ti O O Tb O O Tb O O O O Ti O Ti O O Ti Ti O Ti O O O", "tags": "01100000110010110111111101010010011001101110101111100110110000110000011012222112121222122211122222122121112111112111221112112121122211112221212211111111111111111111111", "positions_angstrom": [[5.218, 5.362, 7.999], [0.455, 7.489, 15.132], [8.664, 4.084, 9.437], [4.324, 3.213, 6.11], [1.137, 1.319, 5.926], [6.629, 0.207, 6.128], [0.399, 10.289, 8.08], [4.559, 6.758, 7.44], [3.354, 3.372, 9.911], [4.184, 0.891, 13.344], [2.836, 3.386, 5.468], [2.194, 7.564, 6.656], [0.79, 8.36, 10.091], [7.838, 1.337, 8.245], [1.818, 3.29, 9.353], [9.798, 6.329, 10.212], [4.456, 1.588, 6.239], [9.071, 9.717, 9.543], [9.946, 5.58, 13.432], [1.051, 2.107, 11.893], [5.156, 5.249, 9.622], [4.53, 9.681, 9.452], [3.067, 9.034, 12.686], [7.797, 3.262, 10.491], [0.028, 6.51, 5.507], [1.912, 0.796, 12.202], [10.154, 7.907, 7.661], [0.364, 7.166, 11.141], [5.563, 3.87, 5.234], [4.366, 4.037, 7.532], [4.257, 0.556, 14.984], [4.326, 9.26, 6.287], [7.028, 4.199, 5.936], [9.866, 5.099, 9.138], [0.794, 10.301, 18.056], [3.38, 8.829, 8.652], [7.637, 2.713, 6.144], [5.346, 8.392, 10.029], [3.959, 0.09, 10.677], [1.472, 2.885, 6.204], [5.236, 6.586, 12.052], [8.501, 10.186, 12.779], [9.924, 7.195, 13.891], [0.607, 7.782, 6.338], [4.844, 3.819, 10.418], [0.201, 0.11, 6.458], [7.383, 9.56, 11.853], [7.822, 4.219, 11.801], [0.994, 2.225, 10.269], [1.765, 3.506, 12.372], [8.905, 8.435, 17.35], [1.792, 2.91, 7.796], [9.182, 0.542, 6.147], [5.963, 7.836, 11.431], [8.166, 0.579, 9.654], [9.522, 5.233, 7.557], [8.593, 1.845, 10.592], [6.226, 2.99, 10.076], [10.381, 8.952, 8.893], [7.81, 1.194, 6.644], [5.103, 0.162, 6.68], [3.623, 8.076, 7.226], [0.914, 4.639, 9.374], [10.218, 2.021, 12.795], [5.194, 0.178, 8.288], [0.514, 9.245, 5.623], [6.644, 5.122, 7.231], [0.252, 3.848, 5.731], [9.777, 5.136, 5.97], [3.316, 0.015, 12.178], [2.975, 1.142, 15.802], [8.309, 4.967, 5.248], [7.014, 9.627, 20.116], [5.312, 8.425, 21.942], [5.314, 5.706, 21.757], [1.816, 6.961, 23.339], [1.815, 5.707, 21.757], [3.393, 9.715, 20.055], [9.87, 3.968, 16.485], [5.31, 1.705, 23.33], [6.958, 4.485, 20.094], [3.561, 0.412, 23.695], [3.261, 3.735, 17.811], [7.062, 9.543, 22.227], [0.063, 4.298, 22.245], [1.81, 3.18, 21.948], [5.793, 6.762, 19.813], [7.059, 2.852, 23.765], [8.809, 1.705, 23.333], [8.812, 3.184, 21.952], [1.132, 5.135, 17.136], [6.956, 1.344, 16.766], [5.813, 10.416, 17.582], [7.062, 8.107, 23.761], [1.806, 0.457, 21.744], [8.816, 5.711, 21.763], [8.809, 0.458, 21.744], [1.814, 8.427, 21.941], [10.489, 8.967, 20.061], [0.06, 2.852, 23.766], [5.311, 0.454, 21.743], [6.957, 10.498, 10.572], [3.562, 4.295, 22.237], [1.816, 8.956, 19.088], [2.276, 5.835, 14.423], [5.05, 3.638, 18.885], [3.564, 8.109, 23.76], [1.894, 4.999, 19.179], [8.749, 9.282, 19.134], [1.938, 6.848, 16.307], [5.502, 5.634, 18.286], [3.634, 4.582, 20.126], [5.313, 6.959, 23.34], [4.991, 8.216, 18.752], [5.046, 1.789, 19.37], [2.676, 8.613, 17.191], [7.059, 0.411, 23.7], [3.566, 5.664, 23.712], [3.979, 6.799, 16.061], [5.916, 9.16, 12.502], [8.853, 2.21, 16.178], [3.563, 9.544, 22.223], [10.422, 0.284, 15.378], [6.424, 7.649, 16.354], [7.063, 5.664, 23.717], [7.579, 2.436, 13.773], [8.813, 8.43, 21.949], [1.889, 6.905, 18.828], [8.678, 5.365, 19.664], [5.313, 3.179, 21.946], [0.07, 5.664, 23.72], [1.809, 1.705, 23.332], [6.12, 4.532, 14.288], [5.243, 10.361, 19.51], [9.075, 1.027, 14.07], [10.25, 7.908, 12.471], [0.064, 9.545, 22.225], [0.058, 0.41, 23.7], [8.815, 6.962, 23.346], [2.374, 2.969, 16.177], [7.062, 4.298, 22.242], [0.074, 4.586, 19.958], [3.56, 2.853, 23.761], [0.067, 8.108, 23.759], [4.588, 8.354, 16.779], [7.599, 7.991, 11.319], [0.784, 3.684, 14.961], [6.628, 5.326, 16.381], [0.669, 2.485, 17.309], [3.655, 3.537, 14.684], [3.362, 7.019, 12.894], [8.466, 7.616, 14.452], [5.499, 1.599, 15.265], [7.684, 10.379, 15.445], [4.512, 9.512, 15.336], [7.833, 4.171, 13.601], [8.496, 4.759, 15.256], [1.135, 4.797, 13.445], [7.743, 7.155, 19.563], [6.297, 3.241, 17.287], [5.039, 3.068, 13.759], [10.235, 0.85, 17.059], [4.753, 3.681, 12.055], [7.887, 8.601, 15.868], [1.59, 6.274, 11.782], [8.586, 0.548, 18.119], [8.66, 4.996, 17.745]]}, "structure_after_r2SCAN": {"cell_angstrom": [10.5, 10.5, 29.0], "elements": "Si O O Si O O O O O O O O O O Si O O O O Si O Si O Si O O O Si O O Si O Si Si O O O O O Si O O Si Si Si Si Si O O O O O O Si Si O O O Si Si Si Si O O O O O O Si Si O O O O O Hf O O Hf Hf O O O Hf Hf O Hf O Hf O O Hf O O O O O O O O O O Hf Hf O Hf O Hf Hf Hf O O Hf O O O O O O O O Hf O O O O O O Hf O O Hf O Hf Hf O Hf O Hf Hf Hf O O O Ti O O Tb O O Tb O O O O Ti O Ti O O Ti Ti O Ti O O O", "tags": "01100000110010110111111101010010011001101110101111100110110000110000011012222112121222122211122222122121112111112111221112112121122211112221212211111111111111111111111", "positions_angstrom": [[5.218, 5.362, 7.999], [0.349, 7.597, 15.049], [8.782, 4.013, 9.434], [4.324, 3.213, 6.11], [1.137, 1.319, 5.926], [6.629, 0.207, 6.128], [0.399, 10.289, 8.08], [4.559, 6.758, 7.44], [3.307, 3.329, 9.895], [3.951, 0.896, 13.198], [2.836, 3.386, 5.468], [2.194, 7.564, 6.656], [0.816, 8.368, 10.072], [7.838, 1.337, 8.245], [1.774, 3.302, 9.34], [9.822, 6.332, 10.236], [4.456, 1.588, 6.239], [9.058, 9.692, 9.552], [9.862, 5.715, 13.37], [0.822, 2.11, 11.815], [5.124, 5.246, 9.624], [4.502, 9.696, 9.437], [2.854, 9.033, 12.472], [7.762, 3.243, 10.382], [0.028, 6.51, 5.507], [1.68, 0.782, 12.06], [10.154, 7.907, 7.661], [0.372, 7.22, 11.154], [5.563, 3.87, 5.234], [4.366, 4.037, 7.532], [3.919, 0.515, 14.814], [4.326, 9.26, 6.287], [7.028, 4.199, 5.936], [9.903, 5.118, 9.132], [0.42, 10.244, 17.929], [3.38, 8.829, 8.652], [7.637, 2.713, 6.144], [5.264, 8.384, 10.039], [3.866, 0.148, 10.592], [1.472, 2.885, 6.204], [5.018, 6.592, 12.131], [8.318, 10.143, 12.776], [9.812, 7.306, 13.803], [0.607, 7.782, 6.338], [4.815, 3.77, 10.326], [0.201, 0.11, 6.458], [7.241, 9.488, 11.82], [7.726, 4.245, 11.665], [0.829, 2.279, 10.191], [1.557, 3.486, 12.3], [8.615, 8.426, 17.171], [1.792, 2.91, 7.796], [9.182, 0.542, 6.147], [5.782, 7.793, 11.451], [8.118, 0.536, 9.642], [9.522, 5.233, 7.557], [8.482, 1.802, 10.605], [6.208, 2.99, 9.904], [10.381, 8.952, 8.893], [7.81, 1.194, 6.644], [5.103, 0.162, 6.68], [3.623, 8.076, 7.226], [0.97, 4.714, 9.35], [9.987, 1.992, 12.732], [5.194, 0.178, 8.288], [0.514, 9.245, 5.623], [6.644, 5.122, 7.231], [0.252, 3.848, 5.731], [9.777, 5.136, 5.97], [3.095, 0.025, 12.017], [2.604, 1.066, 15.593], [8.309, 4.967, 5.248], [6.697, 9.539, 19.886], [4.996, 8.365, 21.696], [4.998, 5.646, 21.511], [1.5, 6.901, 23.093], [1.499, 5.647, 21.511], [3.095, 9.768, 19.818], [9.602, 3.924, 16.253], [4.994, 1.645, 23.085], [6.654, 4.444, 19.839], [3.244, 0.352, 23.449], [2.973, 3.578, 17.609], [6.745, 9.483, 21.982], [-0.253, 4.238, 21.999], [1.494, 3.12, 21.703], [5.496, 6.676, 19.608], [6.743, 2.793, 23.519], [8.493, 1.645, 23.087], [8.496, 3.124, 21.706], [0.862, 5.053, 16.982], [6.557, 1.358, 16.785], [5.347, 10.167, 17.273], [6.745, 8.047, 23.515], [1.49, 0.397, 21.498], [8.5, 5.652, 21.517], [8.493, 0.398, 21.498], [1.498, 8.367, 21.695], [10.192, 8.838, 19.874], [-0.256, 2.792, 23.52], [4.994, 0.394, 21.497], [6.889, 10.422, 10.518], [3.246, 4.235, 21.992], [1.521, 8.927, 18.909], [2.063, 5.709, 14.491], [4.784, 3.589, 18.569], [3.248, 8.049, 23.514], [1.585, 4.904, 18.965], [8.468, 9.218, 18.951], [1.714, 6.821, 16.246], [5.148, 5.576, 18.065], [3.347, 4.456, 19.891], [4.997, 6.899, 23.094], [4.685, 8.151, 18.637], [5.394, 1.685, 18.783], [2.455, 8.633, 17.092], [6.743, 0.351, 23.454], [3.25, 5.604, 23.466], [3.722, 6.903, 15.788], [5.771, 9.14, 12.495], [8.461, 2.211, 16.075], [3.247, 9.484, 21.978], [10.072, 0.299, 15.262], [6.13, 7.688, 16.151], [6.747, 5.604, 23.472], [7.114, 2.414, 13.596], [8.497, 8.37, 21.704], [1.605, 6.84, 18.617], [8.382, 5.311, 19.412], [4.997, 3.12, 21.7], [-0.246, 5.605, 23.475], [1.493, 1.645, 23.086], [5.791, 4.59, 14.156], [4.974, 10.272, 19.252], [8.736, 1.096, 13.98], [10.16, 8.029, 12.396], [-0.252, 9.486, 21.98], [-0.258, 0.351, 23.455], [8.499, 6.902, 23.1], [2.062, 2.93, 15.909], [6.746, 4.238, 21.997], [-0.24, 4.519, 19.745], [3.244, 2.793, 23.515], [-0.249, 8.048, 23.513], [4.349, 8.466, 16.616], [7.432, 7.901, 11.353], [0.477, 3.645, 14.776], [6.426, 5.407, 16.165], [0.344, 2.441, 17.129], [3.431, 3.425, 14.52], [3.368, 7.207, 13.314], [8.333, 7.669, 14.363], [5.163, 1.5, 15.23], [7.356, 10.44, 15.384], [4.118, 9.431, 15.036], [7.437, 4.165, 13.423], [8.255, 4.7, 14.972], [1.0, 4.899, 13.276], [7.442, 7.094, 19.333], [5.988, 3.355, 16.949], [4.879, 2.953, 13.666], [9.876, 0.842, 16.935], [4.767, 3.533, 11.953], [7.599, 8.667, 15.691], [1.557, 6.364, 11.93], [8.21, 0.501, 18.007], [8.39, 5.035, 17.486]]}, "notes_on_the_results": {"known_limit": "Where our DFT code holds a lanthanide's 4f shell in the core, it uses pslibrary's PAW files with an added f projector. That projector was set by agreement with VASP, so a repeat in VASP isn't wholly independent. "}, "run_times": ["melt and quench of 2 cells with the learned potential PET-MAD, 64 runs (167 atoms): 2,082 to 5,155 s each on 4 vCPUs (AMD EPYC, Intel Xeon).", "r²SCAN relaxation in our DFT code, 128 runs (167 atoms): 120 to 1,335 s each on 16 vCPUs (AMD EPYC, Intel Xeon).", "HSE06 single point in our DFT code, 4 runs (167 atoms): 457 to 1,070 s each on 16 vCPUs (AMD EPYC, Intel Xeon)."]}